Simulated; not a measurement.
{"formula": "Pt4Ag2Au5", "space_group": "P-1", "property": "relaxed structure and formation energy", "method": {"name": "r²SCAN", "program": "dft", "known_error": "On alloys and other crystals with few anions or none in our tests, it missed measured formation enthalpies by 0.05 eV per atom and volumes by 1.5% on average. Its competing phases and elements may have used any of our builds. Put on one zero, their energies agreed within 0.13 meV per atom in nine of ten, but about one magnetic run in fifty ended in another state."}, "notes": ["A learned potential took the relaxation's first steps, and DFT finished it. No distortion of lower symmetry was looked for, except any that an order of spins or orbitals brings, so the crystal may be unstable against one.", "The values with spin–orbit coupling rest on a further run, with no atom moved. All the others leave it out.", "The hull is built from a list of measured and predicted phases of these elements, in the same method. Most of those were relaxed by a learned potential and then loosely by DFT, which in a few left the potential's cell as it was.", "In our tests the cohesive energies of 22 transition metals missed by 0.4 eV per atom on average, and a compound carries its elements' errors in proportion.", "The states at the Fermi level are averaged over about 0.1 eV.", "A label such as Pt1 counts that element's sites, in the structure's order.", "The formation energy is relative to fcc Pt, fcc Ag and fcc Au.", "Our list of phases has no other structure of this formula, so none was compared."], "values": {"formation_energy_eV_per_atom": -0.02, "energy_above_hull_meV_per_atom": 21, "cohesive_energy_eV_per_atom": 4.16, "band_gap_eV": 0.0, "states_at_fermi_level_per_eV_per_atom": 0.38, "unenhanced_sommerfeld_coefficient_mJ_per_K2_per_mol_of_atoms": 0.89, "density_g_per_cm3": 18.04, "volume_Å3_per_atom": 16.58, "magnetic_order": "none", "formation_energy_with_spin_orbit_eV_per_atom": -0.016, "band_gap_with_spin_orbit_eV": 0.0, "states_at_fermi_level_with_spin_orbit_per_eV_per_atom": 0.42, "dimensions_of_bonding": 3, "is_polar": false, "nearest_neighbours_Å": {"Pt–Pt": 2.72, "Pt–Au": 2.81, "Au–Au": 2.82, "Ag–Au": 2.83}, "neighbours": {"Pt1": "3 Pt (1 at 2.72 and 2 at 2.81 Å), 7 Au at 2.81 to 2.98 Å and 2 Ag at 2.86 and 2.88 Å [cuboctahedron]", "Pt2": "5 Pt at 2.72 to 2.81 Å, 4 Au at 2.82 to 2.92 Å and 3 Ag (1 at 2.86, 1 at 2.87 and 1 at 2.93 Å) [cuboctahedron]", "Ag": "6 Au at 2.83 to 2.92 Å, 5 Pt at 2.86 to 2.93 Å and 1 Ag at 2.88 Å [cuboctahedron]", "Au1": "6 Pt (2 at 2.81, 2 at 2.86 and 2 at 2.89 Å), 4 Ag (2 at 2.83 and 2 at 2.85 Å) and 2 Au at 2.90 Å [cuboctahedron]", "Au2": "6 Au at 2.82 to 2.91 Å, 2 Ag at 2.84 and 2.86 Å and 4 Pt (2 at 2.90, 1 at 2.92 and 1 at 2.93 Å) [cuboctahedron]", "Au3": "4 Pt at 2.82 to 2.98 Å, 6 Au at 2.83 to 2.97 Å and 2 Ag at 2.84 and 2.92 Å [cuboctahedron]"}, "lowest_mixture_of_other_formulas": [{"formula": "AgAu3", "space_group": "Pm-3m", "share_of_atoms": 0.606, "formation_energy_eV_per_atom": -0.06, "structure_is_from": "the Materials Project"}, {"formula": "Pt", "share_of_atoms": 0.333}, {"formula": "PtAg", "space_group": "R-3m", "share_of_atoms": 0.061, "formation_energy_eV_per_atom": -0.082, "structure_is_from": "the Materials Project"}], "energy_above_that_mixture_meV_per_atom": 21}, "structure": {"cell": {"a": 4.893, "b": 5.037, "c": 7.551, "alpha": 90.36, "beta": 96.03, "gamma": 99.67}, "sites": [["Pt", "2i", 0.1847, 0.3645, 0.7394], ["Pt", "2i", 0.2701, 0.5415, 0.0857], ["Ag", "2i", 0.4563, 0.9068, 0.8169], ["Au", "1a", 0, 0, 0], ["Au", "2i", 0.0878, 0.1848, 0.3693], ["Au", "2i", 0.3618, 0.7215, 0.4451]], "relaxed_in": "r²SCAN", "before_relaxation": {"source": "a calculated one from the Alexandria database", "space_group": "P-1", "cell": {"a": 4.945, "b": 5.054, "c": 7.645, "alpha": 90.72, "beta": 96.07, "gamma": 99.27}, "sites": [["Pt", "2i", 0.1844, 0.3648, 0.7395], ["Pt", "2i", 0.2705, 0.5416, 0.0856], ["Ag", "2i", 0.4565, 0.9067, 0.817], ["Au", "1a", 0, 0, 0], ["Au", "2i", 0.0871, 0.1849, 0.3688], ["Au", "2i", 0.3623, 0.7218, 0.445]]}}, "notes_on_the_results": {"notes": ["No lower state came from starting with parallel spins."]}, "run_times": {"relaxation_and_ground_state": ["The learned potential PET-MAD, first guess at the structure, which DFT may not use (11 atoms): 13 s on 4 vCPUs (Intel Xeon).", "r²SCAN single point (11 atoms, 60 k-points, spin-polarised): 35 s on 4 vCPUs (Intel Xeon).", "r²SCAN single point, 4 runs (11 atoms): from 14 s (196 k-points, spin-polarised, light settings) to 35 s (540 k-points) on 16 vCPUs, summing to 93 s.", "r²SCAN relaxation, 2 runs (11 atoms): 28 s (224 k-points, 6 steps) and 37 s (540 k-points, 4 steps) on 16 vCPUs.", "r²SCAN single point with band energies (11 atoms, 240 k-points, bands at 621 k-points): 28 s on 16 vCPUs (AMD EPYC).", "r²SCAN single point with density of states (11 atoms, 108 k-points, 864-point k-mesh for the density of states): 20 s on 16 vCPUs (Intel Xeon).", "r²SCAN+SOC single point with density of states (11 atoms, 108 k-points, 864-point k-mesh for the density of states): 52 s on 16 vCPUs (AMD EPYC).", "Together these used 72 vCPU-minutes."]}}